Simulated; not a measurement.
{"property": "capture of carriers at a defect's level", "host": "wurtzite GaN", "formula": "GaN", "space_group": "P6_3mc", "defect": "B on a site of Ga next to Li on a site of Ga", "symbol": "B_Ga–Li_Ga", "level": "(+1/0)", "method": "Every value is calculated by DFT, and not measured, in our plane-wave PAW DFT code. Each is under its method's name: the screened hybrid HSE06; DD-r²SCAN, which is r²SCAN with a share of 1/ε∞ = 0.184 of unscreened exact exchange; the middle-range hybrid HISS; or plain r²SCAN, whose gap is too narrow. The cell has 156 sites, on r²SCAN's lattice, with one mean-value k-point and smooth cutoffs centred on 480 eV (HSE06 and HISS) and 510 eV (DD-r²SCAN and r²SCAN). Each charge's start came from a search of many sites, shapes and spins in r²SCAN and HSE06, on an earlier build. HSE06 relaxed those starts. To find two states that a downhill path joins, one charge's structure is then given the other charge and relaxed. Each method relaxed both states at those spins, and followed each along the line through the minima, with closed shells kept unpolarised. Lower electronic states were searched for at both minima's structures, and not at the other points. The points take a looser SCF tolerance than the default, which moved a test's energy by under 0.2 meV. Where the carrier leaves its orbital on the defect, the difference of the two curves is extended as a straight line. Levels have Kumagai and Oba's correction (Phys. Rev. B 89, 195205), and count from that method's own band edges. The ions beyond the cell are added, as a second vibration that a point charge displaces, to the relaxation energies, Huang–Rhys factors, light, barriers and cross-sections. Cross-sections follow Alkauskas, Yan and Van de Walle (Phys. Rev. B 90, 075202), on each method's anharmonic curves. All take HSE06's electron–phonon coupling with the bands within 26 meV of the edge, uncorrected for the cell's charge, and a point charge's Sommerfeld factor at HSE06's harmonic mean mass. That analysis is by our own code. There is no spin–orbit coupling, dispersion term, vibrational entropy or narrowing of the gap by vibrations.", "lab_check": {"result": "This kind missed most of the marks that were set before it was compared with measurements. Only its levels passed. The figures are HSE06's, mostly for Si, Ge and GaN, and no gate oxide or silicon nitride was checked.", "levels": "Passed in HSE06 and DD-r²SCAN, and missed in the other two. 55 of 57 were found, and missed by 0.13 eV on average (10% of the gap), and by up to 0.67. DD-r²SCAN's missed by 0.13, HISS's by 0.18 and r²SCAN's by 0.28. Differences within a host missed by 0.14 eV, which is 90% of their mean size, though those over 0.2 eV had the right sign in 93% of pairs. The only three in oxides (Ga₂O₃ and ZnO) were all about 0.4 eV too shallow (34 to 71% of their depth). HSE06's gaps of GaN and AlN are 8% too narrow, and the other hybrids' 5 to 16% too wide. Oxides' gaps may be further off.", "relaxation_energies": "Missed. 20 were too large by 0.17 eV on average (53% of the measured mean), as an offset and not a factor, and the other hybrids' were larger still. In GaN about 0.07 eV of that comes from how the measured ones are defined. Changes within a host were good to 28%, and those over 0.1 eV had the right sign in 96% of pairs. Ten phonon energies were 37% too low, largely as they leave out the ions beyond the cell.", "light": "Missed. All 16 energies were too low, by 0.45 eV on average (17%; DD-r²SCAN's missed by 12% and HISS's by 11%) and by up to 1.3 in ZnO, though changes over 0.2 eV within a host all had the right sign. Ten widths in GaN were within 11% on average, but their order was unreliable.", "cross_sections": "Missed badly. 30 of 44 got a value. The 16 that release under three times their relaxation energy were off by a median factor of 10, and by up to 10⁵. The other 14 were off by a median factor of about 6,000, and by up to 10¹⁰ or more, nearly all too low, as were all 7 at attractive centres.", "barriers": "Missed. The cross-sections' own had a value for only 11, which missed by 0.02 eV on average, or as much as their size. Of the 16 classical barriers on the curves, 8 were under 0.1 eV, and the rest were 0.12 to 2.3 eV. So a high barrier or a small cross-section here doesn't show that the real capture is slow."}, "known_error": "A random sample, of 69 levels of 25 defects, was repeated in HSE06 in a cell about twice as large, at one k-point. In gaps over 2 eV the levels moved by 0.3% of the gap on average, the relaxation energies by 1.5% of their mean and the barriers by 5% of theirs. In narrower gaps those were 1.3%, 7% and 27%, the last mostly in a few cases. Cross-sections typically moved under twofold, but at worst by over 10⁵ (in Ge). By the later, fuller set of those repeats, about one in nine distances between the minima, and one in seven Huang–Rhys factors, moved by 10% or more. Searching 26 crossings in all coordinates changed their barriers by about 20% of their mean, and lowered 5 by over 0.1 eV. In a small cell, VASP's HSE06 repeated 172 sums of the two relaxation energies to 0.3% of their mean in the wider gaps, and to 0.5% in the narrower. In one more it ended in another electronic state, and was 55% higher. A barrier that rests on an extended curve is rough. Searching 61 defects again, with three times the random moves, found a lower state at 7 of their 183 stable charges (4%).", "definitions": "Q is the mass-weighted distance along the straight line from the higher charge's minimum (x = 0) to the lower's (x = 1). A charge's relaxation energy is its energy at the other's structure above its own minimum. Its phonon energy is from the cell's curvature along Q about that minimum, and its Huang–Rhys factor counts the phonons in its relaxation. A barrier on the curves is the least classical energy at which the two states meet, with the carrier at its band's edge. Tunnelling or a crossing off the line can make a real activation energy far lower, and a repulsive centre's field adds to it. Marcus's is (released − λ)²/4λ, for the mean relaxation energy λ, where the two are within twofold. A capture is inverted if it releases more than the final charge's relaxation energy. Light's energies are vertical ones, between the level and that band's edge. They're given where they lie in the gap and both charges keep the carrier on the defect, and don't show that it glows. A width is at half height, for a Gaussian. It takes one vibration along the line for all those in the cell, and so is narrower than they would give wherever soft and stiff ones both take part. A cross-section is for direct capture by many phonons alone, into one final structure, and is the coefficient over √(3kT/m), with the density-of-states mass. It leaves out capture through excited or hydrogen-like states, other vibrations, Auger capture and light, so a real one can be far larger. The carrier is taken to be in its band, though many oxides trap holes by themselves. A host's atom between the sites, with an empty site beside it, has sometimes just swung aside by about 1 Å, with its bonds whole. A small v is a vacancy.", "notes_with_values_in_HSE06_unless_they_name_another_method": ["Some of these results are doubtful; see the notes after them."], "band_gap_eV": {"HSE06": 3.21, "DD-r²SCAN": 3.69, "HISS": 4.06, "r²SCAN": 2.36}, "level_above_valence_band_eV": {"HSE06": 1.52, "DD-r²SCAN": 1.81, "HISS": 2.06, "r²SCAN": 0.92}, "distance_between_the_minima_u½Å": {"HSE06": 4.01, "DD-r²SCAN": 4.19, "HISS": 4.47, "r²SCAN": 3.76}, "longest_move_of_an_atom_Å": {"HSE06": 0.43, "DD-r²SCAN": 0.46, "HISS": 0.45, "r²SCAN": 0.44}, "part_of_each_relaxation_energy_from_ions_beyond_the_cell_eV": 0.14, "states": [{"charge": 1, "net_spin_μB": 1, "structure_in_HSE06": "One N lies 0.90 Å from a 4-fold site of Ga, with 1 N at 1.38 Å and 1 B at 1.45 Å. One B lies 0.57 Å from a 4-fold site of Ga, with 3 N at 1.45 to 1.48 Å. One Li lies on a 4-fold site of Ga, with 3 N at 1.95 to 1.96 Å. A 4-fold site of N is empty, 1.81 Å from the N, 2.35 Å from the B and 2.18 Å from the Li.", "relaxation_energy_eV": {"HSE06": 1.22, "DD-r²SCAN": 1.3, "HISS": 1.4, "r²SCAN": 0.98}, "phonon_energy_meV": {"HSE06": 24, "DD-r²SCAN": 24, "HISS": 23, "r²SCAN": 26}, "Huang_Rhys_factor": {"HSE06": 46.0, "DD-r²SCAN": 49.0, "HISS": 55.0, "r²SCAN": 34.0}}, {"charge": 0, "net_spin_μB": 0, "structure_in_HSE06": "One N lies between the sites, with 1 B at 1.46 Å, 1 N at 1.58 Å and 1 Ga at 2.15 Å. One B lies 0.43 Å from a 4-fold site of Ga, with 3 N at 1.46 to 1.52 Å. One Li lies on a 4-fold site of Ga, with 4 N at 1.97 to 2.55 Å. A 4-fold site of N is empty, 1.40 Å from the N, 2.18 Å from the B and 2.04 Å from the Li.", "relaxation_energy_eV": {"HSE06": 1.13, "DD-r²SCAN": 1.17, "HISS": 1.18, "r²SCAN": 1.08}, "phonon_energy_meV": {"HSE06": 29, "DD-r²SCAN": 29, "HISS": 28, "r²SCAN": 29}, "Huang_Rhys_factor": {"HSE06": 35.0, "DD-r²SCAN": 37.0, "HISS": 38.0, "r²SCAN": 33.0}}], "electron_capture": {"reaction": "B_Ga–Li_Ga(+1) + e⁻ → B_Ga–Li_Ga(0)", "centre": "attractive", "energy_released_eV": {"HSE06": 1.7, "DD-r²SCAN": 1.88, "HISS": 2.0, "r²SCAN": 1.45}, "barrier_on_the_curves_eV": {"r²SCAN": 0.05}, "Marcus's_barrier_eV": {"HSE06": 0.06, "DD-r²SCAN": 0.09, "HISS": 0.1, "r²SCAN": 0.04}, "emitted_light_eV": {"HSE06": 0.57, "DD-r²SCAN": 0.71, "HISS": 0.82, "r²SCAN": 0.37}, "its_width_at_0_K_eV": {"HSE06": 0.4, "DD-r²SCAN": 0.4, "HISS": 0.39}, "absorbed_light_that_frees_the_carrier_eV": {"HSE06": 2.91, "DD-r²SCAN": 3.18, "HISS": 3.4}, "doubts_on_the_cross_section": "An attractive centre often captures much faster through its hydrogen-like states.", "direct_multiphonon_cross_section_at_300_K_cm²": {"HSE06": 3.4e-17, "DD-r²SCAN": 6.4e-18, "HISS": 1.4e-18, "r²SCAN": 1.7e-16}, "its_range_among_the_hybrids_in_decades": 1.4, "in_HSE06": {"coupling_eV_per_u½Å": 0.0021, "coupling_taken_at": "B_Ga–Li_Ga(0)", "Sommerfeld_factor_at_300_K": 7.4, "coefficient_at_300_K_cm³_per_s": 8.9e-10, "cross_section_cm²": {"150 K": 2.9e-17, "450 K": 4.3e-17}, "its_activation_energy_near_300_K_eV": 0.01}}, "hole_capture": {"reaction": "B_Ga–Li_Ga(0) + h⁺ → B_Ga–Li_Ga(+1)", "centre": "neutral", "energy_released_eV": {"HSE06": 1.52, "DD-r²SCAN": 1.81, "HISS": 2.06, "r²SCAN": 0.92}, "barrier_rests_on_an_extended_curve_in": "HSE06, DD-r²SCAN, HISS and r²SCAN", "barrier_on_the_curves_eV": {"HSE06": 0.03, "DD-r²SCAN": 0.08, "r²SCAN": 0.01}, "Marcus's_barrier_eV": {"HSE06": 0.02, "DD-r²SCAN": 0.07, "HISS": 0.12, "r²SCAN": 0.0}, "emitted_light_eV": {"HSE06": 0.3, "DD-r²SCAN": 0.51, "HISS": 0.66}, "its_width_at_0_K_eV": {"HISS": 0.46}, "absorbed_light_that_frees_the_carrier_eV": {"HSE06": 2.65, "DD-r²SCAN": 2.98, "HISS": 3.23, "r²SCAN": 2.0}, "direct_multiphonon_cross_section_at_300_K_cm²": {"HSE06": 1.8e-15, "DD-r²SCAN": 4.8e-16, "HISS": 2e-16, "r²SCAN": 2.8e-15}, "its_range_among_the_hybrids_in_decades": 1.0, "in_HSE06": {"coupling_eV_per_u½Å": 0.0092, "coupling_taken_at": "B_Ga–Li_Ga(+1)", "Sommerfeld_factor_at_300_K": 1.0, "coefficient_at_300_K_cm³_per_s": 1.9e-08, "cross_section_cm²": {"150 K": 2.2e-15, "450 K": 1.7e-15}, "its_activation_energy_near_300_K_eV": -0.01}}, "agreement_between_methods": {"the_level_lies": {"in the gap's lower half": "HSE06, DD-r²SCAN and r²SCAN", "in the gap's upper half": "HISS"}, "the_lower_barrier_on_the_curves_is": {"the hole's": "HSE06, DD-r²SCAN and HISS", "neither, within 0.05 eV or both too high": "r²SCAN"}, "the_electron's_capture_is": {"inverted": "HSE06, DD-r²SCAN, HISS and r²SCAN"}, "the_hole's_capture_is": {"inverted": "HSE06, DD-r²SCAN and HISS", "not inverted": "r²SCAN"}, "range_of_λ_among_the_hybrids_as_percent_of_its_mean": 9}, "atoms_in_HSE06": {"orbital_that_takes_the_carrier": "By Löwdin's projections at x = 0.5 and one k-point, which can make like atoms differ, it has 60% on N1 (mostly p) and 10% on N2 (mostly p), and 2% on the half of the atoms that is furthest from the defect.", "bonds_and_near_distances_that_change_most_Å_from_+1_to_0": ["N1–Ga1 2.810 → 2.148", "N2–N1 1.382 → 1.579", "Ga1–N8 1.899 → 2.025", "N7–Li1 1.961 → 2.045", "N9–Ga1 1.894 → 1.947", "N3–B1 1.475 → 1.523"], "columns": "atom | place at x = 0, in Å from the defect's middle | move to x = 1, in Å | moments at x = 0 and 1, in μB | Bader charges likewise", "nearest_atoms": ["B1 | -0.43 -1.69 -0.26 | -0.04 0.17 0.01 | 0.03 0.00 | 2.26 2.26", "Li1 | 1.36 1.66 0.16 | -0.11 -0.12 0.01 | 0.00 0.00 | 0.87 0.87", "N1 | -0.53 -0.61 0.71 | -0.01 0.36 -0.24 | 0.59 0.00 | -0.99 -1.40", "N2 | -0.43 -1.02 2.02 | -0.04 0.05 -0.15 | 0.15 0.00 | -1.03 -1.16", "N3 | 0.93 -2.13 -0.63 | -0.03 0.04 0.04 | 0.02 0.00 | -1.91 -1.88", "N4 | -1.78 -2.16 -0.66 | -0.01 0.01 0.04 | 0.04 0.00 | -1.89 -1.89", "N5 | 2.80 0.60 -0.63 | 0.01 0.01 0.00 | 0.00 0.00 | -1.73 -1.73", "N6 | 1.18 1.59 2.11 | 0.02 0.02 0.04 | 0.01 0.00 | -1.73 -1.74", "N7 | 1.18 3.45 -0.62 | 0.01 -0.03 0.00 | 0.00 0.00 | -1.74 -1.73", "Ga1 | -2.15 1.63 0.21 | 0.21 -0.27 0.03 | 0.00 0.00 | 1.61 1.65", "Ga2 | -0.38 0.65 -3.04 | 0.00 0.00 0.01 | 0.00 0.00 | 1.61 1.61", "Ga3 | -0.37 0.80 2.76 | 0.01 -0.01 -0.02 | 0.01 0.00 | 1.70 1.70", "N8 | -1.96 3.34 -0.59 | 0.04 -0.12 0.03 | 0.00 0.00 | -1.66 -1.66", "N9 | -3.53 0.61 -0.60 | -0.01 -0.01 0.01 | 0.00 0.00 | -1.67 -1.68"]}, "curves_in_HSE06": {"columns": "x | Q in u½Å | the cell's energy in eV above its own minimum, of B_Ga–Li_Ga(+1) | of B_Ga–Li_Ga(0). Brackets mark a point that the curve leaves out, as one charge's electrons are changing their state there or before it, and a dash one that wasn't obtained.", "points": ["-1.45 | -5.84 | 2.586 | (5.113)", "-1.07 | -4.30 | 1.401 | 3.696", "-0.71 | -2.86 | 0.609 | 2.576", "-0.36 | -1.44 | 0.149 | 1.684", "0.00 | 0.00 | 0.000 | 0.987", "0.25 | 1.00 | 0.070 | 0.602", "0.50 | 2.01 | 0.273 | 0.298", "0.75 | 3.01 | 0.608 | 0.085", "1.00 | 4.01 | 1.074 | 0.000", "1.33 | 5.35 | (1.681) | 0.229", "1.52 | 6.09 | – | 0.650", "1.71 | 6.87 | – | 1.461", "1.89 | 7.56 | – | 2.669"]}, "host_crystal": {"primitive_cell_Å": ["3.1839 0.0000 0.0000", "-1.5920 2.7574 0.0000", "0.0000 0.0000 5.1846"], "supercell_matrix": [[3, -1, 1], [-2, -3, 2], [1, -2, -2]], "nearest_image_Å": 12.6, "means_over_directions_in_r²SCAN": {"optical_permittivity": 5.43, "static_permittivity": 9.95, "mean_longitudinal_optical_phonon_meV": 91}, "masses_of_one_band_and_valley_in_HSE06": {"electron": {"density_of_states": 0.2, "harmonic_mean": 0.2}, "hole": {"density_of_states": 1.4, "harmonic_mean": 0.51}}}, "notes_on_the_results": {"notes_with_values_in_HSE06_unless_they_name_another_method": ["The search for starts, in HSE06 or r²SCAN, met a state well under its own lowest B_Ga–Li_Ga(+1), at this charge or another, in which the host had rearranged further or another defect had formed. That state wasn't taken as a start.", "In r²SCAN the search's lowest B_Ga–Li_Ga(+1) had a net spin of 3 μB, but that method's values here are at HSE06's spin.", "This B_Ga–Li_Ga(0) lies 0.99 eV above the lowest that was found at that charge, and so is metastable. The level between the two charges' lowest states is at 0.53 eV from the valence band's edge.", "The search for starts, in HSE06 or r²SCAN, met a state a little under its own lowest B_Ga–Li_Ga(0), at this charge or another, in which the host had rearranged further or another defect had formed. That state wasn't taken as a start.", "In r²SCAN the carrier changes its orbital on the defect between the minima. The curves keep to one orbital, so barriers beyond that change are less sure."]}, "run_times": ["HSE06 relaxation and search for lower electronic states in our DFT code, 4 runs (156 atoms): 20 to 35 s each on one H100.", "HSE06 in our DFT code: both charges' relaxations, the points of both curves, and the searches for lower electronic states (156 atoms): 159 s on one H100.", "HSE06 relaxation of the perfect supercell, and band edges in the primitive cell, in our DFT code (156 atoms): 19 s on one H200.", "HSE06 electron–phonon couplings with the band edges in our DFT code (156 atoms): 120 s on one H100.", "DD-r²SCAN in our DFT code: both charges' relaxations, the points of both curves, and the searches for lower electronic states (156 atoms): 224 s on one H100.", "DD-r²SCAN relaxation of the perfect supercell, and band edges in the primitive cell, in our DFT code (156 atoms): 17 s on one H200.", "HISS in our DFT code: both charges' relaxations, the points of both curves, and the searches for lower electronic states (156 atoms): 255 s on one H100.", "HISS relaxation of the perfect supercell, and band edges in the primitive cell, in our DFT code (156 atoms): 28 s on one H200.", "r²SCAN in our DFT code: both charges' relaxations, the points of both curves, and the searches for lower electronic states (156 atoms): 1,325 s on 32 vCPUs (Intel Xeon Platinum 8488C).", "r²SCAN relaxation of the perfect supercell, and band edges in the primitive cell, in our DFT code (156 atoms): 12 s on one H200."]}